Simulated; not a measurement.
{"formula": "TaW2Se2S4", "space_group": "P3m1", "property": "band gap", "method": {"name": "HSE06, without phonons or spin–orbit coupling", "program": "dft", "known_error": "In our tests HSE06 left no gap in two magnets that are measured to have one of about 1 eV or more."}, "notes": ["The calculation keeps the crystal's symmetry, so it could miss a gap that needs orbitals or charges to order, or atoms to pair.", "Spin–orbit coupling, which is left out, can open a gap in a partly filled 4d or 5d shell.", "An atomic sphere holds only a third to three quarters of a 4d or 5d ion's spin.", "The remaining notes are on the crystal's structure and ground state.", "The magnetic orders were compared without spin–orbit coupling, which is strong on Ta, and can change which is lowest.", "r²SCAN+rVV10 can give a metal moments that are too large, or that the real one lacks, and can choose the wrong order."], "caution": "The crystal's structure or ground state is in some doubt; see the notes after the results.", "values": {"band_gap_eV": 0.0, "sizes_of_the_largest_moments_within_atomic_spheres_μB": {"Ta": 0.36}}, "structure": {"cell": {"a": 3.258, "c": 19.56}, "sites": [["Ta", "1a", 0, 0, 0], ["W", "1a", 0, 0, 0.3564], ["W", "1b", "1/3", "2/3", 0.6723], ["Se", "1b", "1/3", "2/3", 0.0887], ["Se", "1b", "1/3", "2/3", 0.9114], ["S", "1a", 0, 0, 0.5939], ["S", "1a", 0, 0, 0.7507], ["S", "1b", "1/3", "2/3", 0.2781], ["S", "1b", "1/3", "2/3", 0.4349]], "relaxed_in": "r²SCAN+rVV10", "starting_structure": "a calculated one from the Alexandria database"}, "ground_state": {"method": "r²SCAN+rVV10", "program": "dft", "energy_above_hull_meV_per_atom": 62, "band_gap_eV": 0.0, "band_gap_with_spin_orbit_eV": 0.0, "magnetic_order": "ferromagnetic", "kind_of_order_is_decided_in_this_method": false}, "notes_on_the_results": {"notes": ["The valence and conduction bands overlap, by at least 0.46 eV.", "It isn't counted as a half-metal in HSE06: the majority spin has a gap of 0.71 eV, but the Fermi level lies at or beyond its lower edge.", "The remaining notes are on the crystal's structure and ground state.", "The magnetic order is undecided, since the lowest states are too close to rank with confidence."]}, "run_times": {"this_property": ["HSE06 single point with band energies, 2 runs (9 atoms, 144 k-points, bands at 6 k-points, spin-polarised): 2.3 to 2.5 min each on 16 vCPUs (AMD EPYC).", "PBEsol+U single point, 4 runs (9 atoms, 25 k-points, spin-polarised): 4 to 6 s each on 4 vCPUs (AMD EPYC), summing to 22 s.", "PBEsol+U search for the lowest filling of the orbitals (9 atoms, 25 k-points, spin-polarised, light settings): 41 s on 4 vCPUs (AMD EPYC).", "Together these used 82 vCPU-minutes."]}}